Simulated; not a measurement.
{"formula": "Nd2MgGe2", "space_group": "P4/mbm", "property": "Bader charges", "method": {"name": "r²SCAN, with Bader's analysis of the density", "program": "our DFT code", "known_error": "In our tests on ten compounds of lanthanides with 4f in the core, our DFT code's charge on the lanthanide was 0.03 to 0.08 e higher than VASP's, and no other element's differed by more."}, "notes": ["A Bader charge is not an oxidation state: in a salt it's usually smaller, and in an alloy it also counts how the atoms share the space.", "Our own script averages the atoms' charges, and gives any maximum of the density on a bond between two like atoms of a non-metal or metalloid to those atoms.", "Electrons between the atoms, as in an electride, count as an atom's unless the density has a maximum there.", "The remaining notes are on the crystal's structure and ground state.", "Nd is calculated as trivalent, with its 4f electrons held in the core, so their moment and levels are left out. Its PAW file is pslibrary's, regenerated with an added f projector that was set by agreement with VASP."], "structure": {"cell": {"a": 7.465, "c": 4.392}, "sites": [["Nd", "4g", 0.179, 0.679, 0], ["Mg", "2b", 0, 0, 0.5], ["Ge", "4h", 0.3802, 0.8802, 0.5]], "relaxed_in": "r²SCAN", "starting_structure": "a calculated one from the Materials Project"}, "values": {"mean_charges_e": {"Nd": 1.31, "Mg": 0.9, "Ge": -1.76}, "mean_basin_volumes_Å3": {"Nd": 22.7, "Mg": 14.3, "Ge": 31.4}}, "ground_state": {"method": "r²SCAN", "program": "our DFT code", "energy_above_hull_meV_per_atom": 0, "magnetic_order_without_4f_moments": "none"}, "run_times": {"this_property": ["Our DFT code, r²SCAN single point with Bader charges (10 atoms, 350 k-points): 23 s on 4 vCPUs (AMD EPYC)."]}}